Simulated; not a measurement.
{"formula": "Y2Pd2Cu", "space_group": "C2/m", "property": "orbital make-up of the electronic states", "method": {"name": "r²SCAN, with Löwdin's projections of the states", "program": "our DFT code", "known_error": "In our tests on 61 crystals, our DFT code and VASP agreed within 0.05 eV on a centre and 1 point on a share nine times in ten, but another choice of orbitals often changes a share by 10 to 60% of itself, and typically moves a centre by 0.1 eV, or by 0.3 for an early metal's d and 0.7 for a metal's p."}, "notes": ["Our DFT code projects the states on free atoms' orbitals, made orthogonal by Löwdin's method, and our own script averages over energy, so counts and shares are approximate.", "A shell's centre is the mean energy of the middle 80% of its filled states, over all its element's atoms, and its marks are the means around their 10% and 90% points. Its count includes its share of the bonds, so a formally empty shell has one too.", "Energies are from the Fermi level, and states are counted down to −12 eV, or −17 for Y 4d. A shell may have gaps between its marks, so its centre is a mean and needn't be a level. Weight in a distant band can pull a mark far out, and the centre too.", "Densities of states are of both spins, and are converged to about 5%, except beside narrow peaks and in dips. Those at the Fermi level are averaged over about 0.1 eV, so beside a steep edge they take in its tail.", "The rest of the states lies in shells that aren't named, such as most elements' outer s, or in no orbital, as between the atoms. Most metals' empty p shells aren't projected on, so their neighbours' counts and shares take in part of that weight.", "The d shell of Y is wide enough to take in part of the neighbours' states, so its weight in the filled states and at the Fermi level can be too high."], "structure": {"cell": {"a": 10.187, "b": 3.885, "c": 11.01, "beta": 112.4}, "sites": [["Y", "4i", 0.0004, 0, 0.1604], ["Y", "4i", 0.1826, 0, 0.6101], ["Pd", "4i", 0.3442, 0, 0.9528], ["Pd", "4i", 0.4644, 0, 0.6138], ["Cu", "4i", 0.2973, 0, 0.1784]], "relaxed_in": "r²SCAN", "starting_structure": "a calculated one from the Alexandria database"}, "values": {"filled_shells": {"Y 4d": {"electrons_per_atom": 2.0, "centre_eV": -2.27, "lower_mark_eV": -4.4, "upper_mark_eV": -0.3}, "Pd 4d": {"electrons_per_atom": 9.3, "centre_eV": -3.25, "lower_mark_eV": -4.3, "upper_mark_eV": -1.9}, "Cu 3d": {"electrons_per_atom": 9.7, "centre_eV": -3.11, "lower_mark_eV": -4.1, "upper_mark_eV": -2.0}}, "states_at_the_fermi_level_per_eV_per_atom": 0.51, "mean_states_per_eV_per_atom_in_ranges_from_the_fermi_level": {"−1.5 to 0 eV": 0.48, "−0.3 to 0 eV": 0.52, "0 to 0.3 eV": 0.51, "0 to 1.5 eV": 0.67}, "shares_at_the_fermi_level_percent": {"Y 4d": 59, "Pd 4d": 8, "Cu 3d": 3, "the rest": 30}, "states_at_the_fermi_level_per_eV_per_atom_of_its_element": {"Y 4d": 0.75, "Pd 4d": 0.11, "Cu 3d": 0.074}}, "ground_state": {"method": "r²SCAN", "program": "our DFT code", "energy_above_hull_meV_per_atom": 44, "magnetic_order": "none"}, "notes_on_the_results": {"notes": ["Within 1.5 eV of the Fermi level the density of states, per eV and atom and averaged over about 0.1 eV, is highest (0.97) at +1.25 eV. Within 1.5 eV of the Fermi level it is lowest (0.33) at −0.95 eV."]}, "run_times": {"this_property": ["Our DFT code, r²SCAN single point with density of states (10 atoms, 10×10×10 k-mesh, 19×19×19 k-mesh for the density of states): 4.3 min on 16 vCPUs (Intel Xeon)."]}}